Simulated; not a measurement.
{"formula": "Ta4NbW", "space_group": "P4/mmm", "property": "relaxed structure and formation energy", "method": {"name": "r²SCAN", "program": "dft", "known_error": "On alloys and other crystals with few anions or none in our tests, it missed measured formation enthalpies by 0.05 eV per atom and volumes by 1.5% on average. Its competing phases and elements may have used any of our builds. Put on one zero, their energies agreed within 0.13 meV per atom in nine of ten, but about one magnetic run in fifty ended in another state."}, "notes": ["A learned potential took the relaxation's first steps, and DFT finished it. No distortion of lower symmetry was looked for, except any that an order of spins or orbitals brings, so the crystal may be unstable against one.", "The values with spin–orbit coupling rest on a further run, with no atom moved. All the others leave it out.", "The hull is built from a list of measured and predicted phases of these elements, in the same method. Most of those were relaxed by a learned potential and then loosely by DFT, which in a few left the potential's cell as it was.", "In our tests the cohesive energies of 22 transition metals missed by 0.4 eV per atom on average, and a compound carries its elements' errors in proportion.", "The states at the Fermi level are averaged over about 0.1 eV.", "A label such as Ta1 counts that element's sites, in the structure's order.", "The formation energy is relative to bcc Ta, bcc Nb and bcc W.", "Our list of phases has no other structure of this formula, so none was compared."], "structure": {"cell": {"a": 3.268, "c": 9.896}, "sites": [["Ta", "2g", 0, 0, 0.3411], ["Ta", "2h", 0.5, 0.5, 0.1662], ["Nb", "1a", 0, 0, 0], ["W", "1d", 0.5, 0.5, 0.5]], "relaxed_in": "r²SCAN", "before_relaxation": {"source": "a calculated one from the Alexandria database", "space_group": "P4/mmm", "cell": {"a": 3.279, "c": 9.938}, "sites": [["Ta", "2g", 0, 0, 0.3406], ["Ta", "2h", 0.5, 0.5, 0.166], ["Nb", "1a", 0, 0, 0], ["W", "1d", 0.5, 0.5, 0.5]]}}, "values": {"formation_energy_eV_per_atom": -0.033, "energy_above_hull_meV_per_atom": 11, "cohesive_energy_eV_per_atom": 7.74, "band_gap_eV": 0.0, "states_at_fermi_level_per_eV_per_atom": 1.06, "unenhanced_sommerfeld_coefficient_mJ_per_K2_per_mol_of_atoms": 2.49, "density_g_per_cm3": 15.72, "volume_Å3_per_atom": 17.62, "magnetic_order": "none", "formation_energy_with_spin_orbit_eV_per_atom": -0.034, "band_gap_with_spin_orbit_eV": 0.0, "states_at_fermi_level_with_spin_orbit_per_eV_per_atom": 1.06, "dimensions_of_bonding": 3, "is_polar": false, "nearest_neighbours_Å": {"Ta–W": 2.79, "Ta–Nb": 2.84}, "neighbours": {"Ta1": "4 W at 2.79 Å, 9 Ta (4 at 2.89, 1 at 3.14 and 4 at 3.27 Å) and 1 Nb at 3.38 Å", "Ta2": "4 Nb at 2.84 Å, 9 Ta (4 at 2.89, 4 at 3.27 and 1 at 3.29 Å) and 1 W at 3.30 Å", "Nb": "10 Ta (8 at 2.84 and 2 at 3.38 Å) and 4 Nb at 3.27 Å", "W": "10 Ta (8 at 2.79 and 2 at 3.30 Å) and 4 W at 3.27 Å"}, "lowest_mixture_of_other_formulas": [{"formula": "Ta3W", "space_group": "Immm", "share_of_atoms": 0.667, "formation_energy_eV_per_atom": -0.064, "structure_is_from": "Alexandria"}, {"formula": "Ta2Nb3", "space_group": "C2/m", "share_of_atoms": 0.278, "formation_energy_eV_per_atom": -0.005, "structure_is_by_analogy": true}, {"formula": "Ta", "space_group": "P-42_1m", "share_of_atoms": 0.056, "formation_energy_eV_per_atom": -0.01, "lies_below_the_elements_reference": true, "structure_is_from": "the Materials Project"}], "energy_above_that_mixture_meV_per_atom": 11}, "notes_on_the_results": {"notes": ["The relaxed crystal is itself among the listed phases, one from Alexandria.", "No lower state came from starting with parallel or opposed spins."]}, "run_times": {"relaxation_and_ground_state": ["The learned potential PET-MAD, first guess at the structure, which DFT may not use (6 atoms): 12 s on 4 vCPUs (AMD EPYC).", "r²SCAN single point, 13 runs (6 atoms): from 7 s (100 k-points, spin-polarised) to 20 s (288 k-points, spin-polarised, light settings) on 4 vCPUs (AMD EPYC), summing to 2.7 min.", "r²SCAN relaxation (6 atoms, 384 k-points, 5 steps): 13 s on 4 vCPUs (AMD EPYC).", "r²SCAN single point with band energies (6 atoms, 432 k-points, bands at 205 k-points): 13 s on 4 vCPUs (AMD EPYC).", "r²SCAN single point with density of states (6 atoms, 243 k-points, 1,944-point k-mesh for the density of states): 10 s on 4 vCPUs (AMD EPYC).", "r²SCAN+SOC single point with density of states (6 atoms, 243 k-points, 1,944-point k-mesh for the density of states): 13 s on 16 vCPUs (AMD EPYC).", "Together these used 17 vCPU-minutes."]}}